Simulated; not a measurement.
{"formula": "Ta2O5", "space_group": "C2/c", "property": "point defect", "of": {"defect": "interstitial Zn"}, "method": {"name": "r²SCAN supercell at one k-point, searched from several starting structures in PBEsol, corrected for its size, and set against HSE06's band edges, with the energies of the states that are stable or nearly so from a larger supercell of 168 atoms", "program": "VASP 6.6.1, with our DFT code for the band edges and the permittivity, and pydefect 0.10.1 for the correction", "known_error": "This sort of defect wasn't checked systematically, but donors' levels deeper than 0.1 eV were 0.4 eV from measured ones on average, and anion vacancies' 0.6 eV; formation energies were 0.5 eV off for Schottky and Frenkel pairs, nearly all in halides, and a like calculation of neutral oxygen vacancies was 0.8 eV off; those tests had no larger supercell."}, "notes": ["Charges from +2 to 0 were calculated, in a supercell of 70 atoms whose images lie 9.7 Å apart. There, at one mean-value k-point, away from Γ, VASP relaxed 18 defect structures with PBEsol, and then, with r²SCAN, the best at each charge that the defect held. A relaxation stops, often at its first step in the second functional, once it is predicted to gain under 4 meV more in the first or 8 meV in the second, and that gain is counted. One that runs out of steps may have up to 50 meV left. The size correction (after Kumagai and Oba) uses a static permittivity of 20 to 47 by axis.", "Only its likeliest places were calculated, so a lower one may have been missed. Only the nearest neighbours are listed, so longer bonds may be left out. In such a compound of Ta, HSE06's gap may be too wide as well as too narrow, and the levels' depths err with it. The edges' error also passes into the formation energies of charged states, and of those with a shallow or localised carrier.", "The remaining notes are on the crystal's structure and ground state.", "In a wide-gap oxide of Ti, V, Nb, Ta, Mo or W, the gap in r²SCAN is typically 0 to 15% below the measured edge of absorption, by our tests."], "caution": "Some of these results are doubtful; see the notes after them.", "values": {"host_band_gap_eV": 4.69, "stable_charges": [2, 1], "further_charges_may_be_stable": true, "transition_levels": [{"charges": "+2/+1", "above_valence_band_eV": null, "below_conduction_band_eV": null}], "formation_energy_with_fermi_level_at_valence_band_top_eV": {"+2": -6.29, "+1": null}, "formation_energy_with_fermi_level_in_mid_gap_eV": -1.6, "growth_for_these_energies": {"favours_the_defect": "most", "chemical_potentials_from_elements_at_0_K_eV": {"Zn": 0.0}, "in_equilibrium_with": ["elemental Zn"]}, "unpaired_electrons": {"+2": 0, "+1": 1}}, "structure": {"cell": {"a": 12.82, "b": 4.867, "c": 5.534, "beta": 103.83}, "sites": [["Ta", "8f", 0.1403, 0.2463, 0.2653], ["O", "4e", 0, 0.1032, 0.25], ["O", "8f", 0.1103, 0.4452, 0.975], ["O", "8f", 0.2049, 0.0707, 0.6276]], "relaxed_in": "r²SCAN", "starting_structure": "a calculated one from the Open Quantum Materials Database"}, "ground_state": {"method": "r²SCAN", "program": "our DFT code", "energy_above_hull_meV_per_atom": 0, "magnetic_order": "none"}, "notes_on_the_results": {"notes": ["Aligned by the mean electrostatic potential, HSE06's valence-band top lies 0.72 eV below r²SCAN's, and its conduction-band bottom 0.33 eV above r²SCAN's, whose gap is 3.64 eV with the supercell's settings. These values leave out spin–orbit coupling, which narrows the ground state's gap by 0.04 eV. Unless it is said below, a deep level stays put while those edges move, so its depth changes by that edge's shift.", "With r²SCAN, VASP also relaxed the states that are stable or nearly so in a larger supercell, of 168 atoms whose images lie 12.8 Å apart, and corrected them likewise. That changed their energies by +0.01 eV at +2 and −0.10 eV at +1 with the electron trapped. The results include those changes, while the structures, the relaxation that follows a capture and any other state's energy are the first cell's. Counting from the valence-band top, the first cell alone gave (+2/+1) at 4.32 eV; (+1/0) not settled. Not all of that is settled. A still larger cell might move (+2/+1) by up to as much again, either way.", "It isn't known whether the defect can turn negative.", "At a charge of +2, it has 4 O at 1.92 to 2.11 Å. At a charge of +1 the defect has the localised electron. 48% of its orbital is on one Ta, with 16% in all on two more Ta nearby. The first Ta's 6 bonds to O, of 1.93 to 2.07 Å, change by between −0.02 and +0.08 Å.", "The following capture's numbers are only for information, and aren't settled, since the energy of one of its two charges isn't. At a charge of +1 the defect can capture a hole from the valence-band top, which frees 4.21 eV. The atoms then move, by 2.0 amu^½ Å in mass-weighted distance, and give 0.83 eV to phonons, so the emission peaks at 3.39 eV. Of that relaxation, 0.34 eV is the correction for the cell's size, mostly for the ions' polarisation beyond it. The motion and its forces are only those within the cell. By the forces that set off that motion, the phonons' mean energy is 82 meV, and so the Huang–Rhys factor is 10. That makes the band 0.61 eV wide at half its height in the cold, and 0.64 eV at 300 K. The two states' parabolas cross 3.5 eV up, which is the classical barrier to capture without light. Any error in HSE06's gap passes into these energies.", "At a charge of +1 the electron is loosely trapped. In our tests such ones came out up to 1.1 eV deeper than in HSE06, so that charge's energy and levels aren't settled. Whether a charge more negative than +1 is stable isn't known, since that turns on an energy that this method can't give.", "These numbers aren't settled, and are only for information. With the Fermi level at the valence-band top, the formation energy came out at −2.08 eV at a charge of +1 and 2.59 eV or less at 0. A bound isn't a run's energy, but that of the next charge with a weakly bound carrier added. A localised carrier's energy is from an orbital of the distorted cell without it, and moves with its band edge from r²SCAN to HSE06. Counted from the valence-band top, the runs put the level (+2/+1) at 4.21 eV.", "With the Fermi level less than 3.14 eV above the valence-band top its energy is below zero, so it would form until it had pushed the Fermi level back.", "The functionals r²SCAN, HSE06 and DD-RSH-CAM agree that this defect can turn positive (a donor level), but not on its charges: in r²SCAN it is stable at a charge of +2 and +1; in HSE06 and DD-RSH-CAM at +2, +1 and 0. A level counts here however deep it is, and needn't dope the crystal. In r²SCAN a state at a disputed charge isn't counted, so that difference may not be real. Further charges may be stable in each. No level has a value in two of them. These results aren't independent: each hybrid starts from r²SCAN's structures and spins and tries no other charge, and r²SCAN takes HSE06's band edges.", "Across a series of dopants between the atoms in this crystal, r²SCAN, HSE06 and DD-RSH-CAM mostly agree on the trend of the levels that all three give as values. Among 7 dopants, 13 pairs of those levels have the same charges and lie at least 5% of the gap apart in some functional, and all three put 11 of these pairs in the same order. That leaves out any level that one of them doesn't settle, on which they may agree less. On whether a dopant can turn positive, negative, both or neither anywhere in the gap, they agree for 6 of the 6 whose stable charges all three give."]}, "run_times": {"this_property": ["Our DFT code, r²SCAN single point (14 atoms, 60 k-points): 4 s on 4 vCPUs (AMD EPYC).", "Our DFT code, HSE06 single point with band energies (14 atoms, 36 k-points, bands at 7 k-points): 61 s on 16 vCPUs (AMD EPYC).", "Our DFT code, r²SCAN single point with band energies (14 atoms, 120 k-points, bands at 4 k-points): 8 s on 4 vCPUs (AMD EPYC).", "Our DFT code, r²SCAN DFPT Γ-point phonons, permittivity and Born charges with their ground state (14 atoms, 60 k-points, further k-points of its own for the field's response): 23 s on 16 vCPUs (AMD EPYC).", "pydefect, finite-size charge corrections, 20 runs: 2 to 6 s each on 4 vCPUs (AMD EPYC), summing to 59 s.", "Its runs, timed or not, include those on the perfect crystal, and any on an element, but not those behind its hull of competing phases."]}}